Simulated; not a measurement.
{"formula": "Ag2PtF6", "space_group": "R-3", "property": "lattice thermal conductivity", "of": {"temperature_K": 600}, "method": {"name": "the phonons' Boltzmann equation with three-phonon, four-phonon and isotope scattering, and wave-like tunnelling between branches, on forces from r²SCAN+rVV10", "program": "The DFT code, phono3py 4.13 and FourPhonon 1.3, with our own scripts for the force constants", "known_error": "In our tests near 300 K, some in PBEsol, crystals that were too anharmonic for this method or had imaginary modes came out at 0.3 to 4 times the measured value."}, "notes": ["The crystal is taken as perfectly ordered, and any mixing of its elements on one kind of site, as in a solid solution, would usually lower the conductivity, and greatly if their masses differ widely.", "Wavevectors q are in the reciprocal axes of the conventional cell.", "The values leave out spin–orbit coupling.", "The remaining notes are on the crystal's structure and ground state.", "r²SCAN+rVV10 puts Cu's and Ag's filled d levels too high, so such a compound's gap is typically 1 to 2 eV too narrow, and can close."], "caution": "Some of these results are doubtful; see the notes after them.", "structure": {"cell": {"a": 6.052, "c": 11.534}, "sites": [["Ag", "6c", 0, 0, 0.2899], ["Pt", "3a", 0, 0, 0], ["F", "18f", 0.0412, 0.2926, 0.0879]], "relaxed_in": "r²SCAN+rVV10", "starting_structure": "a calculated one, made by putting other elements into a structure from the Materials Project or the Crystallography Open Database and relaxing it with the learned potential PET-OMat"}, "values": {"conductivity_W_per_m_K": null}, "ground_state": {"method": "r²SCAN+rVV10", "program": "dft", "energy_above_hull_meV_per_atom": 0, "magnetic_order": "none"}, "notes_on_the_results": {"notes": ["The conductivity isn't settled, since at 600 K the calculated widths of its phonons are on average 20.3% of their frequencies, counting none as over 100%, and we trust this perturbation theory only up to 8%. Without four-phonon scattering, whose calculated rates are unsure once they are so high, the mean width would be 11.4%. The fitted force constants give no imaginary phonon.", "Much of the heat would pass by tunnelling between modes, which this method overestimates in a crystal of weakly bound layers, chains or molecules. The solution itself came to 0.69 W/(m K), as a mean over directions. That and the figures below may be far off, and count as no values. In our tests, crystals that were too anharmonic mostly came out at 0.4 to 0.9 times their measured conductivities, but CuI at 4 times. The force constants were fitted to the forces in 158 randomly displaced supercells, with Born charges found by perturbation theory with r²SCAN.", "By direction, the solution came to 0.79 W/(m K) in the plane of a and b, and 0.48 along c. The lowest isn't settled, since much of it is tunnelling between modes, which this method overestimates across weakly bound layers or chains.", "The heat capacity is 2.92 MJ/(m³ K). In displacements as large as classical thermal motion's, the cubic forces are 26% of the harmonic ones. The strongest bonds set that figure, which says little of a loosely held atom. Over all the modes, most of which carry little heat, the phonons' widths are on average 20.3% of their frequencies, and would be 11.4% without four-phonon scattering. Four-phonon collisions make 31% of the scattering of those that carry the heat.", "Half of the heat is carried by phonons below 25 cm⁻¹, and nine tenths below 89, in a spectrum that reaches 601 and whose widest gap runs from 309 to 544. Half is carried by free paths of over 3.6 nm, in modes that hold 0.75% of the heat capacity. Half is carried by phonons that are faster than 1.6 km/s, and half by those that live longer than 1.9 ps. These medians follow whichever modes still carry the heat, so more scattering can raise them.", "By frequency, in steps of 25 cm⁻¹ from zero, the shares of the heat are 51, 31, 7, 2, 3, 1, 0, 0, 1 and 1%, with 4% above 250. By branch, counted from the lowest at each wavevector, the first 6 carry 33, 32, 19, 2, 3 and 1%, and the other 21 together 11%.", "These are the 8 modes with the largest shares of the heat on this mesh of 1,215 wavevectors, each with its number of equivalent wavevectors, its frequency, speed and lifetime, and their joint share: branch 3 at q = (1/9, 0, 0), ×6, 23 cm⁻¹, 3.1 km/s, 4.9 ps, 5.0%; branch 1 at q = (1/9, 0, 0), ×6, 4 cm⁻¹, 1.6 km/s, 16 ps, 4.3%; branch 2 at q = (0, 1/9, 1/5), ×6, 13 cm⁻¹, 2.3 km/s, 8.2 ps, 3.7%; branch 1 at q = (1/9, 0, 1/5), ×6, 9 cm⁻¹, 2.2 km/s, 7.8 ps, 3.4%; branch 2 at q = (1/9, 0, 0), ×6, 12 cm⁻¹, 1.7 km/s, 9.9 ps, 3.1%; branch 2 at q = (1/9, 0, 1/5), ×6, 10 cm⁻¹, 1.6 km/s, 11 ps, 2.5%; branch 3 at q = (0, 1/9, 1/5), ×6, 27 cm⁻¹, 3.0 km/s, 2.8 ps, 2.3%; branch 3 at q = (1/9, 0, 1/5), ×6, 28 cm⁻¹, 3.1 km/s, 2.5 ps, 2.0%. The modes nearest Γ also stand for the longer waves that the mesh misses, so their shares, and those of the lowest frequencies, depend on the mesh. The four-phonon rates are sampled at random, so the lifetime and share of a mode that is scattered mostly that way can be far off.", "It would be 33% higher without four-phonon scattering, the same with one isotope of each element, and the same by relaxation times, which treat every collision as resisting the flow. Tunnelling between modes gives 56% of it, or 0.38 W/(m K), which is left out of the shares of the heat above. Our own correction for the longest sound waves, which phono3py's mesh samples poorly, gives 6% of the conductivity. In grains of 100 nm, whose walls scatter every phonon, it is 0.66 W/(m K), or 96% as much. That includes 0.38 W/(m K) of tunnelling, which was calculated again with the walls' scattering added to the modes' widths. Of the heat in those grains, tunnelling aside, half is carried below 26 cm⁻¹ and nine tenths below 103, and the lowest three branches carry 82%. Tunnelling isn't calculated again for the mean values without four-phonon scattering and with one isotope of each element, but is held at 0.38 W/(m K).", "By the fitted force constants, the lowest optical mode at Γ is 53 cm⁻¹, moving the atoms mostly along c, with 98% of its kinetic energy on Ag; and the lowest mode of the waves that double the cell, at q = (1/2, 0, 1/2), is 21 cm⁻¹, with 45% of its kinetic energy on Ag, 36% on Pt and 19% on F. Under 40 cm⁻¹ the fit can be off by tens of cm⁻¹, and can hide a weak instability. A mode can be low because its atoms are heavy, so these shares needn't show which atom is held most loosely.", "At 600 K its phonons are strongly damped. Heat then also shifts their frequencies, which is left out, and can change the value by a third or more.", "A separate calculation of its harmonic spectrum, by frozen waves, found no imaginary mode at its own wavevectors.", "The remaining notes are on the crystal's structure and ground state.", "The crystal's relaxation moved far from the starting structure."]}, "run_times": {"this_property": ["Drawing of randomly displaced supercells: 2 s on 4 vCPUs (AMD EPYC).", "r²SCAN+rVV10 single point, 44 runs: from 6 s (36 atoms, 12 k-points) to 14 s (45 atoms, 12 k-points) on 16 vCPUs (AMD EPYC), summing to 6.5 min.", "r²SCAN+rVV10 single point, 118 runs: from 8 s (27 atoms, 2×2×2 k-mesh) to 25 s (45 atoms, 6 k-points) on 4 vCPUs (AMD EPYC), summing to 30 min.", "r²SCAN DFPT permittivity and Born charges with their ground state (9 atoms, 162 k-points, further k-points of its own for the field's response): 11 s on 16 vCPUs (AMD EPYC).", "phono3py and FourPhonon, phonon Boltzmann transport with three-phonon scattering and randomly sampled four-phonon processes, after a fit of force constants to given forces (9 atoms, 1,215 three-phonon q-points): 4.0 min on 16 vCPUs (Intel Xeon).", "Together these used 4.8 vCPU-hours."]}}